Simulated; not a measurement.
{"formula": "Na4ZnP2", "space_group": "R-3m", "property": "electric field gradients and quadrupole couplings", "method": {"name": "r²SCAN+rVV10", "program": "dft", "known_error": "In our tests on 74 crystals, 83 quadrupole couplings of various elements lay typically 10% from the measured ones, and within 25% four times in five, though small ones can be far off."}, "notes": ["The gradients are for atoms at rest. Vzz is the tensor's principal value of largest size. A coupling is the size of eQVzz/h, for the isotope's tabulated quadrupole moment Q (Stone, IAEA, INDC(NDS)-0833, 2021). A site's number counts its element's sites in the structure's order.", "The remaining notes are on the crystal's structure and ground state.", "The gap in r²SCAN+rVV10 is typically 20 to 30% too narrow, by our tests."], "values": {"sites": {"Na1": {"Vzz_1e21_V_per_m2": 0.171, "asymmetry": 0.0, "Vzz_axis": "along c (towards a neighbouring P)", "isotope": "23Na", "quadrupole_coupling_size_MHz": 0.429, "highest_NQR_line_MHz": 0.215}, "Na2": {"Vzz_1e21_V_per_m2": 1.84, "asymmetry": 0.0, "Vzz_axis": "along c", "isotope": "23Na", "quadrupole_coupling_size_MHz": 4.62, "highest_NQR_line_MHz": 2.31}, "Zn": {"Vzz_1e21_V_per_m2": -17.7, "asymmetry": 0.0, "isotope": "67Zn", "quadrupole_coupling_size_MHz": 52.3, "highest_NQR_line_MHz": 15.7}, "P": {"Vzz_1e21_V_per_m2": 2.35, "asymmetry": 0.0}}}, "structure": {"cell": {"a": 4.943, "c": 24.331}, "sites": [["Na", "6c", 0, 0, 0.208], ["Na", "6c", 0, 0, 0.3963], ["Zn", "3a", 0, 0, 0], ["P", "6c", 0, 0, 0.0899]], "relaxed_in": "r²SCAN+rVV10", "starting_structure": "a calculated one, made by putting other elements into a structure from the Materials Project or the Crystallography Open Database and relaxing it with the learned potential PET-OMat"}, "ground_state": {"method": "r²SCAN+rVV10", "program": "dft", "energy_above_hull_meV_per_atom": 19, "magnetic_order": "none"}, "run_times": {"this_property": ["r²SCAN+rVV10 single point with electric field gradients (7 atoms, 256 k-points): 13 s on 4 vCPUs (Intel Xeon)."]}}